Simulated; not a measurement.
{"formula": "CoAu3Al6", "space_group": "P3m1", "property": "orbital make-up of the electronic states", "method": {"name": "r²SCAN, with Löwdin's projections of the states", "program": "our DFT code", "known_error": "In our tests on 61 crystals, our DFT code and VASP agreed within 0.05 eV on a centre and 1 point on a share nine times in ten, but another choice of orbitals often changes a share by 10 to 60% of itself, and typically moves a centre by 0.1 eV, or by 0.3 for an early metal's d and 0.7 for a metal's p."}, "notes": ["Our DFT code projects the states on free atoms' orbitals, made orthogonal by Löwdin's method, and our own script averages over energy, so counts and shares are approximate.", "A shell's centre is the mean energy of the middle 80% of its filled states, over all its element's atoms, and its marks are the means around their 10% and 90% points. Its count includes its share of the bonds, so a formally empty shell has one too.", "Energies are from the Fermi level, and states are counted down to −12 eV, or −17 for Al 3p. A shell may have gaps between its marks, so its centre is a mean and needn't be a level. Weight in a distant band can pull a mark far out, and the centre too.", "Densities of states are of both spins, and are converged to about 5%, except beside narrow peaks and in dips. Those at the Fermi level are averaged over about 0.1 eV, so beside a steep edge they take in its tail.", "The rest of the states lies in shells that aren't named, such as most elements' outer s, or in no orbital, as between the atoms. Most metals' empty p shells aren't projected on, so their neighbours' counts and shares take in part of that weight.", "These states are calculated without spin–orbit coupling, which would split Au 5d.", "The remaining notes are on the crystal's structure and ground state.", "r²SCAN puts the magnetic metals Cr, Fe and Co too low in energy beside many of their compounds, so one that has been made can seem unstable, most of all where that element is among its competing phases."], "values": {"filled_shells": {"Co 3d": {"electrons_per_atom": 8.1, "centre_eV": -1.98, "lower_mark_eV": -3.4, "upper_mark_eV": -1.1}, "Au 5d": {"electrons_per_atom": 9.5, "centre_eV": -6.59, "lower_mark_eV": -7.9, "upper_mark_eV": -4.8}, "Al 3p": {"electrons_per_atom": 2.3, "centre_eV": -4.5, "lower_mark_eV": -8.8, "upper_mark_eV": -1.1}}, "states_at_the_fermi_level_per_eV_per_atom": 0.18, "mean_states_per_eV_per_atom_in_ranges_from_the_fermi_level": {"−1.5 to 0 eV": 0.33, "−0.3 to 0 eV": 0.18, "0 to 0.3 eV": 0.21, "0 to 1.5 eV": 0.28}, "shares_at_the_fermi_level_percent": {"Al 3p": 53, "Co 3d": 18, "Au 5d": 8, "the rest": 21}, "states_at_the_fermi_level_per_eV_per_atom_of_its_element": {"Co 3d": 0.31, "Au 5d": 0.047, "Al 3p": 0.16}}, "structure": {"cell": {"a": 4.234, "c": 10.481}, "sites": [["Co", "1a", 0, 0, 0], ["Au", "1a", 0, 0, 0.4777], ["Au", "1b", "1/3", "2/3", 0.1561], ["Au", "1b", "1/3", "2/3", 0.6707], ["Al", "1a", 0, 0, 0.2356], ["Al", "1a", 0, 0, 0.7744], ["Al", "1b", "1/3", "2/3", 0.3968], ["Al", "1b", "1/3", "2/3", 0.9113], ["Al", "1c", "2/3", "1/3", 0.0317], ["Al", "1c", "2/3", "1/3", 0.578]], "relaxed_in": "r²SCAN", "starting_structure": "a guess, made by putting other elements into another crystal's structure, and relaxing or resizing it with learned potentials"}, "ground_state": {"method": "r²SCAN", "program": "our DFT code", "energy_above_hull_meV_per_atom": 72, "magnetic_order": "none"}, "notes_on_the_results": {"notes": ["Within 1.5 eV of the Fermi level the density of states, per eV and atom and averaged over about 0.1 eV, is highest (0.80) at the lower end of that range. Within 1.5 eV of the Fermi level it is lowest (0.18) at the Fermi level."]}, "run_times": {"this_property": ["Our DFT code, r²SCAN single point with density of states (10 atoms, 400 k-points, 2,268-point k-mesh for the density of states): 35 s on 16 vCPUs (AMD EPYC)."]}}